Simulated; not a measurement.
{"formula": "Pd2Cu3Zn3", "space_group": "Pmmm", "property": "relaxed structure and formation energy", "method": {"name": "r²SCAN", "program": "dft", "known_error": "On alloys and other crystals with few anions or none in our tests, it missed measured formation enthalpies by 0.05 eV per atom and volumes by 1.5% on average. Its competing phases and elements may have used any of our builds. Put on one zero, their energies agreed within 0.13 meV per atom in nine of ten, but about one magnetic run in fifty ended in another state."}, "notes": ["A learned potential took the relaxation's first steps, and DFT finished it. No distortion of lower symmetry was looked for, except any that an order of spins or orbitals brings, so the crystal may be unstable against one.", "The hull is built from a list of measured and predicted phases of these elements, in the same method. Most of those were relaxed by a learned potential and then loosely by DFT, which in a few left the potential's cell as it was.", "In our tests the cohesive energies of 22 transition metals missed by 0.4 eV per atom on average, and a compound carries its elements' errors in proportion.", "The states at the Fermi level are averaged over about 0.1 eV.", "A label such as Cu1 counts that element's sites, in the structure's order.", "The formation energy is relative to fcc Pd (ferromagnetic in r²SCAN, unlike the real metal; the moments lower that metal by about 10 meV per Pd atom), fcc Cu and hcp Zn.", "Our list of phases has no other structure of this formula, so none was compared."], "values": {"formation_energy_eV_per_atom": -0.303, "energy_above_hull_meV_per_atom": 32, "cohesive_energy_eV_per_atom": 3.34, "band_gap_eV": 0.0, "states_at_fermi_level_per_eV_per_atom": 0.32, "unenhanced_sommerfeld_coefficient_mJ_per_K2_per_mol_of_atoms": 0.76, "density_g_per_cm3": 9.56, "volume_Å3_per_atom": 13.02, "magnetic_order": "none", "dimensions_of_bonding": 3, "is_polar": false, "nearest_neighbours_Å": {"Cu–Cu": 2.6, "Cu–Zn": 2.61, "Pd–Zn": 2.61}, "neighbours": {"Pd": "6 Zn (2 at 2.61, 2 at 2.62 and 2 at 2.63 Å) and 6 Cu (2 at 2.64 and 4 at 2.67 Å) [cuboctahedron]", "Cu1": "4 Cu at 2.60 Å, 4 Pd at 2.64 Å and 4 Zn at 2.67 Å [cuboctahedron]", "Cu2": "2 Cu at 2.60 Å, 6 Zn (2 at 2.61, 2 at 2.64 and 2 at 2.65 Å) and 4 Pd at 2.67 Å [cuboctahedron]", "Zn1": "8 Cu (4 at 2.61 and 4 at 2.67 Å) and 4 Pd at 2.63 Å [cuboctahedron]", "Zn2": "4 Pd at 2.61 Å, 4 Cu at 2.65 Å and 4 Zn at 2.67 Å [cuboctahedron]", "Zn3": "4 Pd at 2.62 Å, 4 Cu at 2.64 Å and 4 Zn at 2.67 Å [cuboctahedron]"}, "shortest_distances_of_other_pairs_Å": {"Pd–Pd": 3.63}, "lowest_mixture_of_other_formulas": [{"formula": "Cu3Zn", "space_group": "Pm-3m", "share_of_atoms": 0.5, "formation_energy_eV_per_atom": -0.076, "structure_is_by_analogy": true}, {"formula": "PdZn", "space_group": "P4/mmm", "share_of_atoms": 0.5, "formation_energy_eV_per_atom": -0.596, "structure_is_from": "the Materials Project"}], "energy_above_that_mixture_meV_per_atom": 32}, "structure": {"cell": {"a": 3.76, "b": 3.794, "c": 7.297}, "sites": [["Pd", "2q", 0, 0, 0.2514], ["Cu", "1e", 0, 0.5, 0], ["Cu", "2t", 0.5, 0.5, 0.2455], ["Zn", "1b", 0.5, 0, 0], ["Zn", "1d", 0.5, 0, 0.5], ["Zn", "1g", 0, 0.5, 0.5]], "relaxed_in": "r²SCAN", "before_relaxation": {"source": "a calculated one from the Alexandria database", "space_group": "Pmmm", "cell": {"a": 3.801, "b": 3.863, "c": 7.406}, "sites": [["Pd", "2q", 0, 0, 0.2504], ["Cu", "1e", 0, 0.5, 0], ["Cu", "2t", 0.5, 0.5, 0.2463], ["Zn", "1b", 0.5, 0, 0], ["Zn", "1d", 0.5, 0, 0.5], ["Zn", "1g", 0, 0.5, 0.5]]}}, "notes_on_the_results": {"notes": ["No lower state came from starting with parallel or opposed spins."]}, "run_times": {"relaxation_and_ground_state": ["The learned potential PET-MAD, first guess at the structure, which DFT may not use (8 atoms): 12 s on 4 vCPUs (Intel Xeon).", "r²SCAN single point, 10 runs (8 atoms): from 8 s (294 k-points, light settings) to 24 s (294 k-points, spin-polarised, light settings) on 4 vCPUs (AMD EPYC), summing to 1.9 min.", "r²SCAN single point, 4 runs (16 atoms, spin-polarised, light settings): from 12 s (150 k-points) to 14 s (160 k-points) on 16 vCPUs (AMD EPYC), summing to 51 s.", "r²SCAN relaxation, 2 runs (8 atoms): 11 s (392 k-points, 6 steps) and 12 s (810 k-points, 5 steps) on 16 vCPUs (AMD EPYC).", "r²SCAN single point with band energies (8 atoms, 448 k-points, bands at 366 k-points): 10 s on 16 vCPUs (AMD EPYC).", "Together these used 31 vCPU-minutes."]}}